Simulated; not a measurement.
{"formula": "KPuF4", "space_group": "P4/mmm", "property": "relaxed structure and formation energy", "method": {"name": "r²SCAN", "program": "dft", "known_error": "On compounds of Pa to Cm in our tests, with or without rVV10, it missed over 50 measured formation enthalpies by 0.07 to 0.08 eV per atom and 147 volumes by 2.2% on average."}, "notes": ["A learned potential took the relaxation's first steps, and DFT finished it. No distortion of lower symmetry was looked for, except any that an order of spins or orbitals brings, so the crystal may be unstable against one.", "The values with spin–orbit coupling rest on a further run, with no atom moved and the spins started along c. All the others leave it out. With Pa to Cm we haven't tested the coupling's effect on the formation energy against measurement, and it can differ much between functionals and between programs.", "The hull is built from a list of measured and predicted phases of these elements, in the same method. Most of those were relaxed by a learned potential and then loosely by DFT, which in a few left the potential's cell as it was.", "In our tests the cohesive energies of Th to Cm missed by up to 1 eV per atom.", "The density takes Pu's mass number as 244.", "The formation energy is relative to bcc K, distorted δ-Pu (not its usual form, antiferromagnetic in r²SCAN, unlike the real metal) and F₂ molecules.", "A partly filled 5f shell has several states in r²SCAN, and a calculation can end in one that is up to 0.1 eV per atom above the lowest, with another gap and another ranking of the magnetic orders.", "The moments on plutonium are the spins alone, without the orbital moment, which opposes the spin and is usually as large or larger. The real moments on plutonium, and their order, may be quite different, or they may vanish. With five 5f electrons plutonium's real moment is about 1 μB at most, and with six it is zero, so a larger spin here doesn't mean a larger real moment.", "Plutonium has no stable isotope, so this crystal is radioactive.", "Its gap is called direct or indirect in the zone of the magnetic cell, which is 4 times as large as the crystal's primitive cell and folds its bands. r²SCAN puts the filled 5f levels of plutonium too high and the empty ones too low, so the real gap may be much wider than r²SCAN's, as it was by 1.5 to 2 eV in our tests of three dioxides.", "Its two gaps alone don't show whether spin–orbit coupling has inverted the bands.", "With spin–orbit coupling a gap in r²SCAN is usually too narrow, unless the bands are inverted, so it needn't be nearer the real one than the gap without.", "r²SCAN can choose the wrong magnetic order, or give one to a crystal that really has none."], "structure": {"cell": {"a": 4.003, "c": 6.185}, "sites": [["K", "1a", 0, 0, 0], ["Pu", "1d", 0.5, 0.5, 0.5], ["F", "4i", 0, 0.5, 0.2858]], "relaxed_in": "r²SCAN", "before_relaxation": {"source": "a calculated one, made by putting other elements into a structure from the Materials Project or the Crystallography Open Database and relaxing it with the learned potential PET-OMat", "space_group": "P4/mmm", "cell": {"a": 4.064, "c": 6.218}, "sites": [["K", "1a", 0, 0, 0], ["Pu", "1d", 0.5, 0.5, 0.5], ["F", "4i", 0, 0.5, 0.289]]}}, "values": {"formation_energy_eV_per_atom": -3.793, "energy_above_hull_meV_per_atom": 10, "cohesive_energy_eV_per_atom": 5.06, "band_gap_eV": 0.6, "gap_is_direct": true, "least_direct_gap_eV": 0.6, "density_g_per_cm3": 6.02, "volume_Å3_per_atom": 16.52, "magnetic_order": "antiferromagnetic", "kind_of_order_is_decided_in_this_method": true, "net_moment_μB_per_formula_unit": 0.0, "formation_energy_with_spin_orbit_eV_per_atom": -3.758, "band_gap_with_spin_orbit_eV": 0.18, "dimensions_of_bonding": 3, "is_polar": false, "nearest_neighbours_Å": {"Pu–F": 2.4, "K–F": 2.67}, "neighbours": {"K": "8 F at 2.67 Å [distorted KF₈ cube]", "Pu": "8 F at 2.40 Å [PuF₈ cube]", "F": "2 Pu at 2.40 Å (113° apart) and 2 K at 2.67 Å"}, "lowest_mixture_of_other_formulas": [{"formula": "K2PuF5", "space_group": "Pnma", "share_of_atoms": 0.667, "formation_energy_eV_per_atom": -3.584, "structure_is_from": "Alexandria"}, {"formula": "PuF3", "space_group": "P6_3cm", "share_of_atoms": 0.333, "formation_energy_eV_per_atom": -4.194, "structure_is_by_analogy": true}], "energy_above_that_mixture_meV_per_atom": -5}, "notes_on_the_results": {"notes": ["Through its 8 F, Pu shares edges with 4 Pu. That count leaves out K.", "The crystal lies 10 meV per atom above another structure of this formula, one built by analogy with a form of KCeF₄, in space group Pnma. That structure has a formation energy of −3.803 eV per atom and 15.2 Å³ per atom, and is listed with 24 atoms in its primitive cell. On its own mesh of k-points, that structure's gap is 0.7 eV in r²SCAN (a full calculation may find another magnetic order, and a gap that differs by about 1 eV)."]}, "run_times": {"relaxation_and_ground_state": ["r²SCAN single point, 16 runs (spin-polarised): from 8 s (6 atoms, 96 k-points) to 53 s (12 atoms, 200 k-points) on 4 vCPUs, summing to 5.3 min.", "r²SCAN single point, 3 runs (24 atoms, spin-polarised): from 16 s (48 k-points, light settings) to 28 s (100 k-points) on 16 vCPUs (Intel Xeon), summing to 61 s.", "r²SCAN relaxation (6 atoms, 384 k-points, spin-polarised, 5 steps): 20 s on 16 vCPUs (Intel Xeon).", "r²SCAN single point with band energies, 3 runs (24 atoms, spin-polarised): from 21 s (36 k-points, bands at 9 k-points) to 72 s (100 k-points, bands at 59 k-points) on 16 vCPUs (Intel Xeon), summing to 2.1 min.", "r²SCAN+SOC single point with band energies, 2 runs (24 atoms, 36 k-points): 6.2 min (bands at 9 k-points) and 12 min (with a search for the band edges over many further k-points) on 16 vCPUs (Intel Xeon).", "Together these used 6.1 vCPU-hours."]}}